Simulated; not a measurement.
{"formula": "ErBi", "space_group": "Fm-3m", "property": "orbital make-up of the electronic states", "method": {"name": "r²SCAN+rVV10, with Löwdin's projections of the states", "program": "our DFT code", "known_error": "In our tests on 61 crystals, our DFT code and VASP agreed within 0.05 eV on a centre and 1 point on a share nine times in ten, but another choice of orbitals often changes a share by 10 to 60% of itself, and typically moves a centre by 0.1 eV, or by 0.3 for an early metal's d and 0.7 for a metal's p."}, "notes": ["Our DFT code projects the states on free atoms' orbitals, made orthogonal by Löwdin's method, and our own script averages over energy, so counts and shares are approximate.", "A shell's centre is the mean energy of the middle 80% of its filled states, over all its element's atoms, and its marks are the means around their 10% and 90% points. Its count includes its share of the bonds, so a formally empty shell has one too.", "Energies are from the Fermi level, and states are counted down to −17 eV. A shell may have gaps between its marks, so its centre is a mean and needn't be a level. Weight in a distant band can pull a mark far out, and the centre too.", "Densities of states are of both spins, and are converged to about 5%, except beside narrow peaks and in dips. Those at the Fermi level are averaged over about 0.1 eV, so beside a steep edge they take in its tail.", "The rest of the states lies in shells that aren't named, such as most elements' outer s, or in no orbital, as between the atoms. Most metals' empty p shells aren't projected on, so their neighbours' counts and shares take in part of that weight.", "The d shell of Er is wide enough to take in part of the neighbours' states, so its weight in the filled states and at the Fermi level can be too high.", "These states are calculated without spin–orbit coupling, which would split Bi 6p.", "The remaining notes are on the crystal's structure and ground state.", "Er is calculated as trivalent, with its 4f electrons held in the core, so their moment and levels are left out. Its PAW file is pslibrary's, regenerated with an added f projector that was set by agreement with VASP.", "The ground state's values with spin–orbit coupling are our DFT code's without it, plus the changes that VASP finds in r²SCAN, since our DFT code can't add it with our PAW files that hold 4f electrons in the core."], "values": {"filled_shells": {"Er 5d": {"electrons_per_atom": 2.0, "centre_eV": null, "lower_mark_eV": null, "upper_mark_eV": -1.2}, "Bi 6s": {"electrons_per_atom": 1.6, "centre_eV": -10.97, "lower_mark_eV": -11.4, "upper_mark_eV": -10.2}, "Bi 6p": {"electrons_per_atom": 3.9, "centre_eV": -2.46, "lower_mark_eV": -4.0, "upper_mark_eV": -1.2}}, "states_at_the_fermi_level_per_eV_per_atom": 0.12, "mean_states_per_eV_per_atom_in_ranges_from_the_fermi_level": {"−1.5 to 0 eV": 0.32, "−0.3 to 0 eV": 0.1, "0 to 0.3 eV": 0.13, "0 to 1.5 eV": 0.3}, "shares_at_the_fermi_level_percent": {"Er 5d": 62, "Bi 6p": 35, "the rest": 3}, "states_at_the_fermi_level_per_eV_per_atom_of_its_element": {"Er 5d": 0.14, "Bi 6s": 0.001, "Bi 6p": 0.08}}, "structure": {"cell": {"a": 6.218}, "sites": [["Er", "4a", 0, 0, 0], ["Bi", "4b", 0.5, 0.5, 0.5]], "relaxed_in": "r²SCAN+rVV10", "starting_structure": "a measured one from the Crystallography Open Database"}, "ground_state": {"method": "r²SCAN+rVV10", "program": "our DFT code", "energy_above_hull_meV_per_atom": 0, "magnetic_order_without_4f_moments": "none"}, "notes_on_the_results": {"notes": ["Part of Er 5d lies far down, among the s bands, which pull its lower mark down to −8.7 eV, and can pull its centre too, which comes out at −2.65 eV, so neither is given as a value.", "Within 1.5 eV of the Fermi level the density of states, per eV and atom and averaged over about 0.1 eV, is highest (0.88) at the lower end of that range. Within 1.5 eV of the Fermi level it is lowest (0.096) at −0.25 eV."]}, "run_times": {"this_property": ["Our DFT code, r²SCAN+rVV10 single point with density of states (2 atoms, 10×10×10 k-mesh, 18×18×18 k-mesh for the density of states): 9 s on 4 vCPUs (AMD EPYC)."]}}